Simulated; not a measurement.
{"formula": "Li2CaHfF8", "space_group": "I-4", "property": "Seebeck coefficient against doping and temperature", "of": {"carriers": "holes"}, "method": {"name": "Boltzmann equation at a constant relaxation time, on r²SCAN's bands with spin–orbit coupling", "program": "The DFT code and BoltzTraP2 26.3.1", "known_error": "In our only tests with gaps over 1 eV in r²SCAN, on three oxides and TiCoSb, whose gaps reach 2.2 eV, it fell short of all 14 measured coefficients, typically by a third."}, "notes": ["BoltzTraP2 interpolated the bands from 49 k-points that symmetry leaves distinct, and misses further points near the edges by about 1 meV.", "Each mass is that of one parabolic band with as many holes and the same conductivity or Seebeck coefficient.", "The values without an axis are for grains of all orientations side by side.", "While one sign of carrier conducts, the coefficient depends on how the relaxation time changes with energy, and not on its length. The second set of values has scattering in proportion to the density of states, which in doped crystals missed measurements by more, nearly always falling short, and sometimes had the wrong sign.", "Doping only moves the Fermi level in the static crystal's bands, which is crude at 10²¹ per cm³. Phonon drag and polarons are left out, and whether the crystal can be so doped or so heated isn't calculated.", "The remaining notes are on the crystal's structure and ground state.", "The gap of a halide in r²SCAN is typically 25 to 35% too narrow, by our tests."], "caution": "Some of these results are doubtful; see the notes after them.", "structure": {"cell": {"a": 5.089, "c": 10.495}, "sites": [["Li", "2a", 0, 0, 0], ["Li", "2c", 0, 0.5, 0.25], ["Ca", "2b", 0, 0, 0.5], ["Hf", "2d", 0, 0.5, 0.75], ["F", "8g", 0.1468, 0.2874, 0.9112], ["F", "8g", 0.1843, 0.7856, 0.3203]], "relaxed_in": "r²SCAN", "starting_structure": "a measured one from the Crystallography Open Database"}, "values": {"net_doping_per_cm3": [1e+18, 1e+19, 1e+20, 1e+21], "seebeck_coefficient_microvolt_per_K": {"300 K": [839, 641, 442, 245], "600 K": [880, 682, 483, 284], "900 K": [902, 703, 505, 305]}, "seebeck_coefficient_with_scattering_by_density_of_states_microvolt_per_K": {"300 K": [800, 602, 404, 209], "600 K": [876, 677, 479, 282], "900 K": [911, 712, 514, 316]}, "seebeck_coefficient_by_axis_microvolt_per_K": {"a": {"300 K": [854, 656, 458, 260], "600 K": [900, 702, 504, 304], "900 K": [925, 727, 528, 329]}, "c": {"300 K": [833, 634, 436, 238], "600 K": [870, 671, 473, 273], "900 K": [887, 689, 490, 290]}}, "conductivity_over_relaxation_time_1e18_per_ohm_m_s": {"300 K": [0.0028, 0.028, 0.28, 2.7], "600 K": [0.0019, 0.019, 0.19, 1.8], "900 K": [0.0014, 0.014, 0.14, 1.3]}, "conductivity_over_relaxation_time_by_axis_1e18_per_ohm_m_s": {"a": {"300 K": [0.0013, 0.013, 0.13, 1.2], "600 K": [0.00097, 0.0097, 0.097, 0.95], "900 K": [0.00079, 0.0079, 0.079, 0.78]}, "c": {"300 K": [0.006, 0.06, 0.59, 5.7], "600 K": [0.0037, 0.037, 0.37, 3.5], "900 K": [0.0026, 0.026, 0.26, 2.5]}}, "fermi_level_below_the_valence_band_top_eV": {"300 K": [-0.2, -0.14, -0.08, -0.02], "600 K": [-0.45, -0.33, -0.21, -0.09], "900 K": [-0.71, -0.53, -0.35, -0.17]}, "conductivity_mass_in_electron_masses": {"300 K": [9.9, 9.9, 10, 10], "600 K": [15, 15, 15, 16], "900 K": [20, 20, 20, 21]}, "seebeck_mass_in_electron_masses": {"300 K": [15, 15, 14, 14], "600 K": [10, 10, 10, 9.6], "900 K": [7.9, 7.9, 7.8, 7.6]}, "highest_power_factor_over_relaxation_time_1e10_W_per_m_K2_s": {"300 K": 16, "600 K": 15, "900 K": 13}, "doping_at_that_power_factor_per_cm3": {"300 K": 1e+21, "600 K": 1e+21, "900 K": 1e+21}, "seebeck_coefficient_at_that_power_factor_microvolt_per_K": {"300 K": 245, "600 K": 284, "900 K": 305}, "gap_of_these_bands_eV": 7.79}, "ground_state": {"method": "r²SCAN", "program": "dft", "energy_above_hull_meV_per_atom": 0, "magnetic_order": "none"}, "notes_on_the_results": {"notes": ["The holes are so heavy that they may hop rather than move in bands, which the calculation assumes.", "The bands have a gap of 7.79 eV, against a gap of 7.81 eV without spin–orbit coupling.", "Within 0.3 eV of their top, the valence bands have maxima at the zone-boundary point k = (0, 0, 1) (one valley), at the zone-boundary point k = (0, 0, 1) (one valley, 0.02 eV lower), at Γ (one valley, 0.20 eV lower) and at Γ (one valley, 0.26 eV lower). Here k is in the reciprocal axes of the conventional cell. Valleys with a barrier of under 15 meV between them count as one.", "The highest power factor is sought among the dopings of 10¹⁷ to 10²¹ per cm³ that give the coefficient the carriers' own sign, and leave the Fermi level within 0.5 eV of the gap. At 300, 600 and 900 K it is still rising at one of those limits."]}, "run_times": {"this_property": ["r²SCAN+SOC single point with band energies, 2 runs (12 atoms, 75 k-points): 13 s (bands at 40 k-points) and 18 s (bands at 49 k-points) on 16 vCPUs (AMD EPYC).", "BoltzTraP2, band interpolation and Boltzmann transport (12 atoms, 26 bands, 49 irreducible k-points): 9 s on 4 vCPUs (Intel Xeon).", "BoltzTraP2, band interpolation and search for valleys (12 atoms, 26 bands, 49 irreducible k-points): 3 s on 4 vCPUs (Intel Xeon).", "Together these used 9.1 vCPU-minutes."]}}